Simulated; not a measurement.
{"formula": "Cs3KOs2O8", "space_group": "P-3m1", "property": "electric field gradients and quadrupole couplings", "method": {"name": "r²SCAN", "program": "dft", "known_error": "These runs use the DFT code's usual PAW data, as the ground state did."}, "notes": ["The gradients are for atoms at rest. Vzz is the tensor's principal value of largest size. A coupling is the size of eQVzz/h, for the isotope's tabulated quadrupole moment Q (Stone, IAEA, INDC(NDS)-0833, 2021). A site's number counts its element's sites in the structure's order.", "Spin–orbit coupling is left out, which can move the gradients at and beside Os. In our tests it moved some heavy elements' by next to nothing, and Bi's in Bi₂Se₃ by over half.", "We haven't compared a gradient at Os with measurement, so the known error doesn't cover it.", "The gradients are those of the magnetic state, whose order, uneven filling of the orbitals or slight distortion can give a site a gradient or an asymmetry that the structure's symmetry forbids. Where it makes a site's atoms differ, the largest is given. An NQR line leaves out the hyperfine field of that order, which would split it.", "The gradient at Os depends on how its open d shell is filled, which spin–orbit coupling, left out here, can change. In our tests on four salts of Fe with nearly degenerate d orbitals, the splittings were mostly 1.6 to 3 times too large.", "The remaining notes are on the crystal's structure and ground state.", "With spin–orbit coupling a gap in r²SCAN is usually too narrow, so it needn't be nearer the real one than the gap without.", "The magnetic orders were compared without spin–orbit coupling, which is strong on Os, and can change which is lowest.", "r²SCAN can choose the wrong magnetic order, or give one to a crystal that really has none."], "caution": "The crystal's structure or ground state is in some doubt; see the notes after the results.", "structure": {"cell": {"a": 6.438, "c": 8.422}, "sites": [["Cs", "1a", 0, 0, 0], ["Cs", "2d", "1/3", "2/3", 0.3438], ["K", "1b", 0, 0, 0.5], ["Os", "2d", "1/3", "2/3", 0.7897], ["O", "2d", "1/3", "2/3", 0.9994], ["O", "6i", 0.185, 0.815, 0.7044]], "relaxed_in": "r²SCAN", "starting_structure": "a calculated one from the Alexandria database"}, "values": {"sites": {"Cs1": {"Vzz_1e21_V_per_m2": -7.88, "asymmetry": 0.0, "isotope": "133Cs", "quadrupole_coupling_size_MHz": 0.654, "highest_NQR_line_MHz": 0.14}, "Cs2": {"Vzz_1e21_V_per_m2": -0.66, "asymmetry": 0.1, "isotope": "133Cs", "quadrupole_coupling_size_MHz": 0.055, "highest_NQR_line_MHz": 0.012}, "K": {"Vzz_1e21_V_per_m2": -1.42, "asymmetry": 0.0, "isotope": "39K", "quadrupole_coupling_size_MHz": 2.07, "highest_NQR_line_MHz": 1.03}, "Os": {"Vzz_1e21_V_per_m2": -1.62, "asymmetry": 0.01, "Vzz_axis": "along c (towards a neighbouring O)", "isotope": "189Os", "quadrupole_coupling_size_MHz": 33.8, "highest_NQR_line_MHz": 16.9}, "O1": {"Vzz_1e21_V_per_m2": 6.24, "asymmetry": 0.0, "isotope": "17O", "quadrupole_coupling_size_MHz": 3.86, "highest_NQR_line_MHz": 1.16}, "O2": {"Vzz_1e21_V_per_m2": 8.7, "asymmetry": 0.16, "isotope": "17O", "quadrupole_coupling_size_MHz": 5.39, "highest_NQR_line_MHz": 1.61}}}, "ground_state": {"method": "r²SCAN", "program": "dft", "energy_above_hull_meV_per_atom": 20, "magnetic_order": "antiferromagnetic"}, "notes_on_the_results": {"notes": ["By Löwdin's projections in the DFT code, Os's d orbitals hold 5.71 electrons, and dxy + dx²−y² − (dxz + dyz)/2 − dz² is +0.19, with z along the axis of Vzz. These counts move charge from anions to cations, so they compare only between sites with like neighbours, and to about 0.03 electron. A positive imbalance makes Vzz more positive, but uneven p orbitals, which aren't counted, often outweigh it.", "The remaining notes are on the crystal's structure and ground state.", "Without a U, the gap in r²SCAN of a compound with moments on an open d shell can be several times too narrow."]}, "run_times": {"this_property": ["r²SCAN single point with electric field gradients (28 atoms, 72 k-points, spin-polarised): 2.2 min on 16 vCPUs (Intel Xeon).", "r²SCAN single point (28 atoms, 72 k-points, spin-polarised): 58 s on 16 vCPUs (Intel Xeon).", "Together these used 51 vCPU-minutes."]}}